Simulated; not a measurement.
{"formula": "AgCuHgSiS4", "space_group": "I-4", "property": "refractive index and optical absorption", "method": {"name": "r²SCAN by independent particles, moved to HSE06's gap, without excitons, local fields, phonons or spin–orbit coupling", "program": "dft", "known_error": "In our tests on 54 crystals with direct gaps over 1.2 eV, it missed the refractive index measured below the gap by 3% on average, while Abbe numbers were about a quarter too high, and absorption near the edge was often only half the measured."}, "notes": ["The onsets share the error of HSE06's gap. In our tests on 80 compounds of Cu or Ag, HSE06 missed the measured gap by 0.35 eV on average, and was usually too narrow.", "The remaining notes are on the crystal's structure and ground state.", "r²SCAN puts Cu's and Ag's filled d levels too high, so such a compound's gap is typically 0.6 to 1.1 eV too narrow, and can close."], "caution": "Some of these results are doubtful; see the notes after them.", "values": {"refractive_index_at_long_wavelengths": 2.65, "electronic_permittivity": 7.02, "refractive_index_at_589_nm": 2.95, "refractive_index_at_589_nm_by_polarisation": {"across c": 3.02, "along c": 2.82}, "birefringence_at_long_wavelengths": 0.096, "birefringence_at_589_nm": 0.203, "abbe_number": null, "onset_of_direct_absorption_at_1_per_μm_eV": 1.49, "onset_above_band_gap_eV": 0.03, "onset_of_direct_absorption_at_10_per_μm_eV": 2.49, "direct_absorption_at_589_nm_per_μm": 5.1, "efficiency_of_an_ideal_solar_cell_0.5_μm_thick_by_direct_absorption_percent": 30.5}, "structure": {"cell": {"a": 5.574, "c": 10.658}, "sites": [["Ag", "2a", 0, 0, 0], ["Cu", "2b", 0, 0, 0.5], ["Hg", "2c", 0, 0.5, 0.25], ["Si", "2d", 0, 0.5, 0.75], ["S", "8g", 0.1969, 0.2662, 0.6278]], "relaxed_in": "r²SCAN", "starting_structure": "a calculated one from the Open Quantum Materials Database"}, "ground_state": {"method": "r²SCAN", "program": "dft", "energy_above_hull_meV_per_atom": 7, "magnetic_order": "none"}, "notes_on_the_results": {"notes": ["Every transition is moved up by 0.85 eV, which makes the least direct gap 1.46 eV, as in HSE06. That is also its band gap.", "The transition across r²SCAN's least direct gap, at Γ, is allowed: its Kane energy 2|p|²/m is 1.6 eV, as a mean over polarisations (2.3 across c and 0.00 along c). That is summed over the 2 transitions within about 0.03 eV of the lowest.", "Some polarisation reaches 1 per μm at 1.48 eV, and at 1.69 eV all of them do, a spread of 0.21 eV. By axis, it is first reached at 1.48 eV across c and 1.69 eV along c.", "Up to 8 eV, the mean ε₂, smoothed, has peaks of 3.9 at 3.0 eV and 8.1 at 5.0 eV.", "Light of 589 nm lies above the direct gap, so the index there is the real part of a complex one, which we haven't tested and which can change fast with the wavelength. The mean index rises by 0.0547 from 656 to 486 nm, for an Abbe number of 35.8, which doesn't count, since the crystal absorbs at or near those wavelengths.", "Sunlight (AM1.5G) offers 30.3 mA/cm² above the band gap of 1.46 eV, of which a film 500 nm thick on a mirror, with no reflection at its front, absorbs 28.4. With only the radiative loss of a perfect absorber with that gap, a film's efficiency would be 30.5%. That is as uncertain as the absorption near the edge.", "The shift exceeds the gap that it corrects, so the strength of the absorption near the edge is uncertain. If p, d or f levels of Hg form a band edge, spin–orbit coupling mixes them, which can shrink the spread between polarisations."]}, "run_times": {"this_property": ["HSE06 single point with band energies (8 atoms, 5×5×5 k-mesh, bands at 2 k-points): 79 s on 16 vCPUs (Intel Xeon).", "r²SCAN single point with independent-particle optics, 2 runs (8 atoms, 200 k-points): 22 s (1 k-point for the optics, 12 empty bands) and 7.5 min (33 empty bands) on 4 vCPUs (Intel Xeon).", "Together these used 52 vCPU-minutes."]}}